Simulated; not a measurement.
{"formula": "Mg2NiAg", "space_group": "P4/mmm", "property": "optical response and colour of a metal", "method": {"name": "r²SCAN", "program": "dft", "known_error": "In our tests on 21 metals, its reflectance near 633 nm missed the measured one by 4 percentage points in the median, but by 19 to 28 in copper, TiN and AuAl₂, and in an earlier test by 38 in VN."}, "notes": ["The spectrum is that of independent particles, without local fields or spin–orbit coupling. The free electrons' damping isn't calculated, but taken as 0.1 eV. The transitions between bands are smeared by 0.1 eV, and their lifetimes, which would smooth peaks and dips, are left out.", "A reflectance is a flat surface's at normal incidence, and the colour is that of its mirror reflection in daylight. They and ε are means over polarisations. The film is free-standing and has that mean ε, and the sunlight is AM1.5G. The sphere is far smaller than the wavelength, and a value for a range is a mean over photon energy. The dip is the lowest clear local minimum from 390 to 750 nm, and its place is only rough.", "r²SCAN puts the filled d bands of Ag too high, so any transitions from them begin too low, in a true metal by some tenths of an eV. These are the figures of the magnetic order that is given, and can change much with that order. The plasma energy and colour can be far off if the moments are false.", "The lowest plasmon is taken as the first energy at which ε₁ rises through zero with an ε₂ under 2, or under 5 if that zero is sharp. The strongest peak of energy loss can lie far higher. Over 8 eV ε₁ often grazes zero, so the plasmon can be many eV wide, and another zero could have counted. Its energy hasn't been tested against measurement."], "caution": "The crystal's structure or ground state is in some doubt; see the notes after the results.", "values": {"unscreened_plasma_energy_of_free_electrons_eV": 6.53, "least_unscreened_plasma_energy_over_polarisations_eV": 6.46, "polarisation_of_plasmon_and_onset": "none, as they are those of the mean ε", "lowest_plasmon_eV": 10.49, "interband_onset_eV": null, "reflectance_percent": {"450 nm": 69, "550 nm": 56, "633 nm": 59, "650 nm": 61}, "permittivity_at_633_nm": {"ε1": -6.5, "ε2": 12}, "dip_in_reflectance": {"wavelength_nm": 570, "reflectance_percent": 55}, "interband_ε2": {"0.5 eV": 70, "0.75 eV": 38, "1 eV": 16, "1.25 eV": 11, "1.5 eV": 11, "2 eV": 12, "3 eV": 8.9, "5 eV": 3.7}, "plasmonic_quality_−ε1/ε2_at_633_nm": 0.54, "colour_CIELAB": {"L*": 80, "a*": 5, "b*": -9, "C*": 10}, "sunlight_absorbed_by_an_opaque_piece_percent": 26, "daylight_through_a_10_nm_film_percent": 28, "width_of_hyperbolic_range_eV": 0.0, "absorption_of_a_small_sphere_in_water_um2_per_um3": {"400 to 700 nm": 17, "700 to 1350 nm": 4.3}, "mean_interband_ε2_from_800_to_2500_nm": 25}, "structure": {"cell": {"a": 3.062, "c": 6.785}, "sites": [["Mg", "2g", 0, 0, 0.2217], ["Ni", "1c", 0.5, 0.5, 0], ["Ag", "1d", 0.5, 0.5, 0.5]], "relaxed_in": "r²SCAN", "starting_structure": "a calculated one, made by putting other elements into a structure from the Materials Project or the Crystallography Open Database and relaxing it with the learned potential PET-OMat"}, "ground_state": {"method": "r²SCAN", "program": "dft", "energy_above_hull_meV_per_atom": 42, "magnetic_order": "antiferromagnetic", "kind_of_order_is_decided_in_this_method": false}, "notes_on_the_results": {"notes": ["The free electrons' plasma energy is 6.53 eV (6.5 across c and 6.7 along c). With the transitions between bands, the lowest plasmon lies at 10.49 eV, where the mean ε₁ rises through zero and ε₂, with the free electrons' part, is 1.2.", "Up to 8 eV, the mean ε₂ of the transitions between bands has a local peak of 17 at 2.6 eV. It is already over 1 at 0.3 eV, the lowest energy that is looked at, so no onset is given. A clear window, in which it stays under 1 just above the plasmon, is looked for only where the plasmon lies under 5 eV.", "The absorption of a small sphere of it in water has no strong, clear peak between 0.5 and 5 eV, but rises to 127 μm² per μm³ by 5 eV. The sphere's plasmon needs ε₁ near −3.5 and a small ε₂.", "The remaining notes are on the crystal's structure and ground state.", "Learned potentials relaxed some other structures of this formula and put them higher, and DFT didn't calculate them, so one may still be lower.", "The magnetic order is undecided, since the lowest states are too close to rank with confidence. DFT often gives a metal weak moments that the real one lacks, so this one's may not be real."]}, "run_times": {"this_property": ["r²SCAN single point with independent-particle optics (8 atoms, 1,734 k-points, 867-point k-mesh for the optics, 108 bands, k·p interpolation between the k-points, spin-polarised): 71 s on 16 vCPUs (AMD EPYC)."]}}